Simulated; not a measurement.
{"property": "adsorption energy", "adsorbate": "AlMe3", "adsorbate_name": "trimethylaluminium", "adsorbate_formula": "C3H9Al", "surface": "bare tetragonal SrTiO₃(001), TiO₂-ended", "series": ["Adsorption of the methylaluminium chlorides on bare tetragonal SrTiO₃(001), TiO₂-ended, changing the number of Cl", "Adsorption of compounds of Al on bare tetragonal SrTiO₃(001), TiO₂-ended, changing the ligands", "Adsorption of the compounds MMe3 on bare tetragonal SrTiO₃(001), TiO₂-ended, changing the central atom M", "Adsorption of AlMe3 on bare TiO₂ and SrTiO₃, changing the form and face"], "definition": "The energy of the slab with one adsorbate, less those of the relaxed clean slab and the free adsorbate, so that a negative one means binding. It has no zero-point, thermal or spin–orbit term.", "method": "Plane-wave PAW DFT, with a dipole correction and Gaussian smearing of 0.01 eV, extrapolated to none. r²SCAN+rVV10 relaxed the slabs at a cutoff of 570 eV with a shifted 2×2 mesh. rev-vdW-DF2, RPBE-D3, HSE06-D3 and ωB97M-V are self-consistent single points on those structures, at 510 eV (570 for ωB97M-V). D3 is the dftd3 library's, with zero damping for RPBE and Becke–Johnson damping for HSE06. The free adsorbate is in a box, at Γ, relaxed from a conformer that the learned potential OrbMol chose. The DFT code's cutoffs are the middle of a smooth edge, and its single points have its search for lower electronic states. The slab's runs have no spin, and that with the adsorbate was tested for a magnetic state.", "slab": "The slab was cut from the bulk crystal, with 5 planes, of which the lowest 2 are held. Its back is bare and relaxed. Its cell has 24 Ti, 64 O and 16 Sr, and one adsorbate on one side, which is 0.83 per nm².", "search": "The learned potential PET-MAD with D3 and another learned potential proposed poses from 240 starts and 48 further moves. DFT took a few steps in 12 trials, and went on to relax 4. The search was for the whole molecule, and didn't look for its reactions, whose products may lie much lower. Starts were put in contact, so a barrier may lie between the gas and a structure here.", "known_errors": "Against 25 measured energies of small molecules on bare MgO, TiO₂ and ZnO, r²SCAN+rVV10 passed our check. It missed them by 0.12 eV on average (20% of their mean), always binding too strongly, and changes between like cases by 0.08 eV (23%). The other methods' errors in the energies were 9% in rev-vdW-DF2, 17% in RPBE-D3, 24% in HSE06-D3 and 19% in ωB97M-V. None of those adsorbates had Al, so this case counts as unchecked. In 76 adsorptions of molecules on silicon and, less often, its oxide and nitride, mostly weak ones, the mean differences from our values corrected to CCSD(T) were 8% (0.05 eV) for r²SCAN+rVV10, 10% for rev-vdW-DF2, 12% for ωB97M-V, 15% for RPBE-D3 and 17% for HSE06-D3. In 70 random cases, two searches that were at least as thorough as this one differed by over 0.05 eV in five (by up to 1.2 eV, or about 50%), and in a sixth only one of them found a minimum with the molecule whole. So a lower structure is missed in a few per cent or more. In 25 cases, 1.3 to 2 times the area moved the energy by 0.02 eV on average (1%), and 0.19 at most. In 27 cases on nine crystalline faces, a slab half as thick again moved it by 0.01 eV on average (1%) and 0.08 at most, but on rutile TiO₂(110) the thickness moved it by up to 0.3 eV (12%).", "notes": ["This slab is the plain cut of the crystal's low-temperature form, and leaves out any reconstruction of the real face.", "The energies count from a single molecule, but its vapour can be largely dimers or larger clusters, from which it would bind less strongly."], "adsorption_energy_eV": {"r²SCAN+rVV10": -2.46, "rev-vdW-DF2": -2.03, "RPBE-D3": -2.05, "HSE06-D3": -2.68, "ωB97M-V": -2.53}, "agreement": "The 5 functionals agree on the sign. They span 0.65 eV, or 26% of r²SCAN+rVV10's value.", "the_same_from_half_of_Al2Me6_eV": {"r²SCAN+rVV10": -1.9, "rev-vdW-DF2": -1.59, "RPBE-D3": -1.64, "HSE06-D3": -2.16, "ωB97M-V": -2.04}, "lower_product_from_another_start": {"about": "So in r²SCAN+rVV10 the whole adsorbate is at best metastable. The barrier to this wasn't calculated and may be high, and other products may lie lower.", "binding": "It is split into CH3Al (bonded to the surface's O and Sr) and 2 × CH3 (bonded to the surface's Ti). Within the adsorbate 2 Al–C bonds opened. Within the slab 2 Ti–O bonds opened.", "energy_from_the_same_zero_eV": {"r²SCAN+rVV10": -3.32, "rev-vdW-DF2": -2.85, "RPBE-D3": -3.05, "HSE06-D3": -3.61, "ωB97M-V": -3.64}}, "log10_of_the_desorption_rate_per_s": {"about": "Only an estimate, which takes the binding energy for the barrier. Its prefactor of 1e16 per second is assumed, and could be off by two or three powers of ten. Each 0.1 eV of error in the energy is about another, and r²SCAN+rVV10 mostly binds too strongly, so the true rate is probably higher, and may lie outside the range. A reaction may come first.", "150 °C": {"r²SCAN+rVV10": -13, "range_over_the_functionals": [-16, -8]}, "300 °C": {"r²SCAN+rVV10": -6, "range_over_the_functionals": [-8, -2]}}, "in_r²SCAN+rVV10": {"geometry": {"about": "A bond here is a distance within 0.4 Å of the sum of two covalent radii, or 0.3 Å with H.", "binding": "Its Al is bonded to 1 O of the surface; 2 of its C are each bonded to 1 Ti of the surface.", "bonds_to_the_surface": {"adsorbate Al (which had bonds to 3 C) to surface O (which had bonds to 2 Sr and 2 Ti)": {"ang": [1.8], "bond_index_ICOBI": [0.56]}, "adsorbate C (which had bonds to 1 Al and 3 H) to surface Ti (which had bonds to 5 O)": {"ang": [2.39, 2.4], "bond_index_ICOBI": [0.3, 0.29]}}, "height_of_its_lowest_Al_over_the_outermost_O_and_Ti_ang": 1.71, "its_most_changed_bonds_free_and_adsorbed_ang": {"Al–C": [[1.953, 2.087], [1.953, 2.081], [1.953, 1.973]]}, "angles_free_and_adsorbed_deg": {"at its bonded Al": [[120.0, 120.0, 120.0], [99.9, 100.7, 115.0]]}, "largest_move_in_the_slab_but_for_H_ang": {"Ti": 0.22}, "shortest_distance_to_its_periodic_images_ang": 5.85}, "parts_of_the_energy_eV": {"straining_the_slab": 0.67, "straining_the_adsorbate": 1.36, "between_its_periodic_images_without_the_slab": 0.0, "joining_the_two_in_those_shapes": -4.49}, "rVV10's_term_within_the_whole_eV": -0.46, "bader_charges_e": {"net_on_the_adsorbate's_atoms": 0.23, "at_its_closest_bonds_before_and_after": {"adsorbate Al (which had bonds to 3 C)": [2.35, 2.45], "surface O (which had bonds to 2 Sr and 2 Ti)": [-1.25, -1.51], "adsorbate C (which had bonds to 1 Al and 3 H)": [-0.75, -0.73], "surface Ti (which had bonds to 5 O)": [2.29, 2.28]}}, "dipole_of_the_free_adsorbate_debye": 0.0, "shift_of_the_vacuum_level_on_adsorption_eV": 0.0, "structure": {"about": "In Å, from the slab's nearest atom, with z along the outward normal.", "cell_ang": [[11.005, 0.0, 0.0], [0.0, 11.005, 0.0], [0.0, 0.0, 29.0]], "adsorbate": ["Al 0.50 0.51 1.65", "C 1.14 -1.34 2.37", "H 0.49 -1.22 3.25", "H 2.17 -1.23 2.72", "H 0.98 -2.41 2.14", "C -1.35 1.14 2.38", "H -1.24 0.50 3.26", "H -2.41 0.98 2.13", "H -1.24 2.17 2.72", "C 1.71 1.70 2.65", "H 1.53 1.52 3.72", "H 2.78 1.51 2.49", "H 1.55 2.77 2.49"], "nearest_atoms_of_the_slab": ["O 0.00 0.00 0.00", "Ti 1.24 -1.67 0.01", "Ti -1.68 1.25 0.00", "O -0.14 -2.84 -0.07", "O -2.83 -0.15 -0.08", "O 2.62 -2.90 -0.04", "O -2.90 2.62 -0.04", "O -0.11 2.67 -0.03", "O 2.68 -0.11 -0.04", "O 2.64 2.62 -0.14", "Ti 3.90 1.23 -0.13", "Ti 1.15 3.98 -0.13", "Sr 1.18 1.19 -1.89", "O 5.38 2.66 -0.01", "O 2.66 5.38 -0.02"]}}, "orbital_levels_from_the_vacuum_eV": {"about": "A thin slab's edges differ from a thick crystal's, and may be those of either face. An empty level within 1.2 eV of the vacuum is left out.", "r²SCAN+rVV10": {"clean_slab_over_the_whole_zone": {"highest_filled": -5.5, "lowest_empty": -3.78}, "free_adsorbate": {"highest_filled": -6.51}, "clean_slab_on_the_mesh": {"highest_filled": -5.65, "lowest_empty": -3.76}, "with_the_adsorbate_on_the_mesh": {"highest_filled": -5.66, "lowest_empty": -3.79, "shares_of_those_on_the_adsorbate": [0.0, 0.0]}}, "HSE06": {"clean_slab_over_the_whole_zone": {"highest_filled": -6.16, "lowest_empty": -3.3}, "free_adsorbate": {"highest_filled": -7.15}, "clean_slab_on_the_mesh": {"highest_filled": -6.31, "lowest_empty": -3.28}, "with_the_adsorbate_on_the_mesh": {"highest_filled": -6.35, "lowest_empty": -3.32, "shares_of_those_on_the_adsorbate": [0.0, 0.0]}}}, "runs_below": "They are those on the slab with its adsorbate, and any that ran out of memory. The references' had like inputs, and are left out with their warnings. The first steps were stopped after six on purpose, which the DFT code can call a failure.", "run_times": ["relaxations with a learned potential, and not DFT (117 atoms): 39 s on one shared H100.", "search for poses with the learned potential PET-MAD-S 1.6.0 and D3 (117 atoms): 1,171 s on 16 vCPUs (AMD EPYC).", "r²SCAN+rVV10 first steps from several poses in the DFT code, 4 runs (117 atoms): 374 to 834 s each on 8 vCPUs (AMD EPYC).", "r²SCAN+rVV10 relaxation, 4 runs (117 atoms): 212 to 381 s each on 8 vCPUs (AMD EPYC).", "r²SCAN+rVV10 single point, 2 runs (117 atoms): 391 to 1,660 s each on 16 vCPUs (AMD EPYC, Intel Xeon).", "rev-vdW-DF2 and RPBE single points, 2 runs (117 atoms): 90 to 122 s each on 8 vCPUs (AMD EPYC).", "run in the DFT code that needed more memory, 7 runs: 50 to 1,516 s each on 8 vCPUs (AMD EPYC, Intel Xeon).", "HSE06 single point, 2 runs (117 atoms): 682 to 1,464 s each on 16 vCPUs (AMD EPYC, Intel Xeon).", "ωB97M-V single point, 2 runs (117 atoms): 5,390 to 5,436 s each on 16 vCPUs (Intel Xeon)."]}